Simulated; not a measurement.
{"defect": "C in place of Si", "place": "4.7 Å into the amorphous SiO₂ from interface 1, the Si face, (0001), of 4H-SiC under SiO₂", "stack": "SiO₂ on the polar faces of 4H-SiC (model 3)", "series": ["C on the Si site of amorphous SiO₂ in a stack of SiO₂ on the polar faces of 4H-SiC (model 3), by its depth at interface 1, the Si face, (0001), of 4H-SiC under SiO₂"], "model": "The clean cell has 280 atoms and is 11.1 × 11.1 Å in the plane. It repeats 15 Å of 4H-SiC and 12 Å of amorphous SiO₂, with no vacuum. In the plane the 4H-SiC has r²SCAN's lattice constant (a = 3.078 Å). The film is one small, fully bonded network of about 2.2 g/cm³, which stands in for the glass. Interface 1 has 11 Si–O bonds to the film, with one C adatom on a hollow between three Si (the H3 site). Interface 2 has six C–Si and three C–O bonds to the film. The cell is one of 48 networks that were annealed by switching bonds under a model of springs, with eight H atoms on chosen sorts of site. The learned potential PET-MAD relaxed the lowest, and r²SCAN chose among eight for a low energy, a clean gap, a small field in the channel and a usual density. The cell was aged until 47 anneals and pushes with PET-MAD proposed nothing that r²SCAN put 0.01 eV lower. r²SCAN then relaxed its atoms and its period. A real interface has many local structures, and this is only one.", "method": "Plane-wave PAW DFT in our DFT code, with waves that fade out about a cutoff of 510 eV and end at 561, the one k-point (¼, ¼, ¼) and 0.01 eV of Gaussian smearing. The meta-GGA r²SCAN and the screened hybrid HSE06 each relaxed all the atoms, at a fixed lattice. The learned potential PET-MAD, which knows no charge, relaxed 48 starts near this site and proposed 18 forms. Rough neutral single points, and then the relaxed states' orbitals, suggested which charges could be stable with the Fermi level between about -1.6 and 4.7 eV on HSE06's scale below. No charge past ±4 was tried, nor past ±2 in a cell that differs from the clean one only by an O atom or an added H. r²SCAN relaxed the likeliest forms, and some that were built by rule, with the charge +4, +3, +2, +1, 0 or −1. In each charge that it held, it also relaxed any new form among the lowest two that another learned potential found from those forms and 32 or more distortions. That search had two rounds, whose starts and forms are counted together, repeats included. The second had more and other distortions, and handed up to twice as many forms to r²SCAN. HSE06 relaxed the lowest of them and further starts, with the charge 0 or −1. Each charge's lowest state was then solved again, in every functional, with a free spin and a search for lower electronic states. A charge counts only if it stays at the defect. Its periodic images are removed by this study's own solution of Komsa and Pasquarello's model, with a Gaussian charge and a fitted dipole between layers of calculated permittivity, lined up at the far atoms. As a check, HSE06 relaxed each state again in a cell of twice the area, without that search. A layer's band edges are calculated apart, in the same functional on a k-mesh, and lined up by the potential at its inner atoms. They are the bulk material's, and lack a thin layer's confinement, though a monolayer's are those of the lone sheet. A crystal's have r²SCAN's shift from spin–orbit coupling, which nothing else has, and a glass's lie in the tails of its bands. No energy has vibrations or temperature.", "known_errors": "Against 10 measured levels of dangling bonds at Si and SiC under SiO₂, HSE06 was 0.58 eV off on average (28% of the gap). That failed our check, as it did no better between like cases than predicting no change. On Si its +1/0 levels were on average 0.31 eV too low (28%), and its 0/−1 levels 0.13 eV too high (12%). On SiC those of a C adatom over a second-layer C, which may not be the measured centre, were 2.01 eV too high (62%). On the hollow site, which was tried afterwards, its +1/0 level was 0.43 eV too low (13%), and its 0/−1 level 0.92 eV too high (28%). Against 46 measured levels of main-group defects in bulk crystals, placed in the middle of such stacks' channels, HSE06 gave a value for 43, and was 0.13 eV off on average (7% of the gap). That missed our marks, but beat predicting no change between like cases. Against 24 measured levels of transition metals placed likewise, HSE06 was 0.18 eV off on average (13% of the gap). That passed our check. Against 9 measured levels in insulators, which are less surely assigned, HSE06 gave a value for 7, and was 0.54 eV off on average (8% of the insulator's calculated gap), mostly too low. That missed our marks, but beat predicting no change between like cases. Against 36 measured valence offsets at insulators, HSE06 was 0.73 eV off on average (36% of their size), mostly too low. That missed our marks, but beat predicting no change between like cases. HSE06's isotropic hyperfine couplings were a median of 22% from 9 measured ones. That missed our marks, but beat predicting no change between like cases. This stack's HSE06 barrier for holes from 4H-SiC into amorphous SiO₂, at its (0001) face, is 0.30 eV (11%) under the median of 4 laboratories' measurements, which span 1.1 eV. This stack's HSE06 barrier for electrons from the valence edge of 4H-SiC into amorphous SiO₂, at its (0001) face, is 1.05 eV (18%) under one laboratory's measurement. A 4×4 k-mesh moved r²SCAN's formation energies of seven defects by up to 0.03 eV (about 1%) in a stack on Si that is 12 Å wide, and a Si vacancy's by 0.18 eV (about 5%) in one of 11 Å. The search for forms had one round unless the method says two, and it can miss a lower one, above all in a glass. After one round, a harder search put some charge over 0.1 eV lower in r²SCAN in 18 of 70 random defects, by 0.55 eV on average (19% of those formation energies) and up to 1.3. After two, a third round did so in 8 of 50 others, by 0.47 eV on average (23% of those formation energies) and up to 1.0. A state with fewer than two unpaired electrons had our DFT code's light search for lower electronic states, and its standard one lowered none of 180 such states. In 139 defects, VASP's r²SCAN levels on the same structures differed by 0.02 eV on average (0.8% of the first layer's HSE06 gap).", "notes": ["None of the other charges that were tried gave HSE06 a deep level in that range. This cell can't show a shallow level.", "The defect may have further levels in its own layer's wider gap, since a charge whose orbital lies in the bands of 4H-SiC can't be kept on it here."], "conventions": "Edges, levels and orbitals count from each functional's own valence edge of 4H-SiC, where that layer comes nearest to the defect. A formation energy has the Fermi level there, and exchanges atoms with graphite and Si. A solid element has its r²SCAN structure, a dense k-mesh, and no spin unless it's Cr, Mn, Fe, Co or Ni. Atoms keep their numbers in the clean stack. The near atoms' places count from the defect's centre, with z across the layers. Each is at its periodic image nearest that, so a bond may cross the cell's edge. An IAO charge is an atom's charge in our DFT code's intrinsic atomic orbitals.", "the_site_in_the_clean_stack_in_HSE06": {"atoms": [{"atom": "Si214", "bonds_angstrom": ["O 1.618", "O 1.626", "O 1.627", "O 1.638"], "bond_angles_degrees": [104.0, 108.8, 109.1, 110.4, 111.8, 112.6], "iao_charge": 1.84}]}, "band_edges_eV": {"HSE06": {"4H-SiC": {"valence": 0.0, "conduction": 3.13}, "amorphous SiO₂": {"valence": -2.66, "conduction": 4.81}}, "HISS": {"4H-SiC": {"valence": 0.0, "conduction": 3.67}, "amorphous SiO₂": {"valence": -3.02, "conduction": 5.53}}, "TASK": {"4H-SiC": {"valence": 0.0, "conduction": 2.96}, "amorphous SiO₂": {"valence": -2.47, "conduction": 6.03}}, "r²SCAN": {"4H-SiC": {"valence": 0.0, "conduction": 2.6}, "amorphous SiO₂": {"valence": -2.22, "conduction": 4.15}}, "G₀W₀ from HSE06, in the bulk crystal, on HSE06's scale, with no like correction to the defect's levels": {"known_error": "G₀W₀'s edges aren't shown to be better than the hybrids'. It has no vertex terms or vibrations, its gap of Si is 1.41 eV, or 26% over the 1.12 measured at room temperature, and a start from r²SCAN made seven crystals' gaps 6 to 15% narrower.", "4H-SiC": {"valence": -0.68, "conduction": 3.01}}}, "lowest held charges as the Fermi level rises through the gap of 4H-SiC": {"HSE06": ["0"], "HISS": ["0"], "TASK": ["0"], "r²SCAN": ["0"]}, "charge_states": [{"charge": "0", "formation_energy_eV": {"HSE06": 7.63, "HISS": 8.16, "r²SCAN": 7.89}, "in_HSE06": {"net_spin_moment_mu_B": 0, "atoms": [{"atom": "C281", "bonds_angstrom": {"O243": 1.389, "O219": 1.403, "O232": 1.406, "O238": 1.412}, "bond_angles_degrees": [105.0, 107.2, 110.5, 110.9, 111.1, 112.2], "iao_charge": 0.82}], "new_bonds_angstrom": {"O219–C281": 1.4, "O232–C281": 1.41, "O238–C281": 1.41, "O243–C281": 1.39}, "largest_move_of_a_host_atom_angstrom": {"within 5 Å": 0.32, "beyond": 0.22}, "included_correction_for_periodic_images_eV": 0.0, "near_atoms_angstrom": {"C281": [0.0, 0.0, 0.0], "O243": [0.1, 0.03, -1.38], "O219": [-1.21, -0.59, 0.39], "O232": [1.1, -0.77, 0.43], "O238": [0.02, 1.31, 0.54], "Si218": [-1.62, -2.21, 0.27], "Si198": [-0.66, 0.7, -2.67], "O259": [-0.74, -2.65, -1.02], "Si192": [2.05, -1.54, 1.53], "Si216": [0.75, 2.61, 1.25], "O265": [-1.38, 2.0, -2.01], "O270": [-1.27, -2.85, 1.73], "O267": [1.9, 2.04, 2.23], "O249": [3.44, 1.23, 0.25], "O240": [1.13, -2.37, 2.56], "O234": [2.92, -0.39, 2.27], "Si213": [3.19, 1.15, 1.85]}}, "change of HSE06's formation energy in a cell of twice the area, eV": -0.03, "higher_forms_without_the_electronic_search": {"r²SCAN": [{"eV_higher": 0.71, "net_spin_moment_mu_B": 0, "new_bonds_angstrom": {"Si218–O232": 1.79, "O219–C281": 1.27, "O238–C281": 1.3, "O243–C281": 1.31}}, {"eV_higher": 0.99, "net_spin_moment_mu_B": 0, "new_bonds_angstrom": {"Si218–O232": 1.63, "O219–C281": 1.27, "O238–C281": 1.27, "O243–C281": 1.3}, "broken_bonds_angstrom": {"Si218–O227": 3.06}}]}}], "to_add_to_HSE06's_formation_energies_eV": {"with C from 4H-SiC that is in equilibrium with the element Si": 0.55, "with Si from amorphous SiO₂ that is in equilibrium with the element O": -8.58}, "charges_tried_and_not_held": {"HSE06": {"−1": "an electron lay in the stack's own empty states, wholly or in part"}, "r²SCAN": {"+4": "a hole lay in the stack's own filled states, wholly or in part", "+3": "a hole lay in the stack's own filled states, wholly or in part", "+2": "a hole lay in the stack's own filled states, wholly or in part", "+1": "a hole lay in the stack's own filled states, wholly or in part", "−1": "an electron lay in the stack's own empty states, wholly or in part"}}, "agreement_of_the_functionals": {"formation_energies_of_one_sign": "1 of 1"}, "run_times": ["r²SCAN relaxation in our DFT code, 21 runs (280 atoms): 40 to 911 s each on 16 vCPUs (AMD EPYC, Intel Xeon).", "search of the defect's forms with the learned potential PET-MAD, 2 runs (280 atoms): 284 to 582 s each on 16 vCPUs (AMD EPYC).", "r²SCAN single point with a search for lower states in our DFT code, 2 runs (280 atoms): 90 to 119 s each on 16 vCPUs (AMD EPYC).", "r²SCAN rough single points on the proposed forms in our DFT code, 4 runs (280 atoms): 32 to 242 s each on 16 vCPUs (AMD EPYC, Intel Xeon).", "relaxations with a learned potential, and not DFT, 2 runs (280 atoms): 7 to 12 s each on one shared H100.", "HSE06 relaxation in our DFT code, 3 runs (280 atoms): 263 to 3,804 s each on 16 vCPUs (AMD EPYC, Intel Xeon 6975P-C).", "HSE06 single point with a search for lower states in our DFT code (280 atoms): 31 s on one H200.", "HSE06 single point with a search for lower states in our DFT code (280 atoms): 955 s on 32 vCPUs (Intel Xeon).", "HISS single point with a search for lower states in our DFT code (280 atoms): 736 s on 32 vCPUs (Intel Xeon).", "HISS single point with a search for lower states in our DFT code (280 atoms): 70 s on one H200.", "TASK single point with a search for lower states in our DFT code, 2 runs (280 atoms): 89 to 153 s each on 16 vCPUs (AMD EPYC).", "HSE06 relaxation in our DFT code (560 atoms): 70 s on one H200.", "HSE06 relaxation in our DFT code (560 atoms): 31 s on one H100."]}